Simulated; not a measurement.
{"step": "ScBr3* + AlCl2* → AlBrCl2* + ScBr2*", "face": "Al₃Sc(111)", "about": "Part of a network of reactions for the thermal atomic layer deposition of Al3Sc on itself. The slab was cut from the crystal at rev-vdW-DF2's lattice (a = 4.094 Å), and is 7.3 Å thick, with its lowest 50% of atoms held and Al and Sc outermost. In rev-vdW-DF2 it had the lowest surface energy of 9 endings of 5 low-index faces that aren't polar, each in its smallest cell, at chemical potentials midway between those of the film's equilibria with its two neighbouring solids. In rev-vdW-DF2's tests of this slab with Cl, CO and an adatom, a finer k-mesh than the energies' moved an energy of adsorption by up to 0.03 eV (2.3%), a wider cell (where the site was the same) by 0.04 eV (2.8%), and more held layers by 0.11 eV (7.6%), where the percentages are of those energies' mean size.", "method": "Plane-wave PAW DFT in our DFT code. rev-vdW-DF2 made the structures and vibrations, from starts that learned potentials proposed, and r²SCAN+rVV10, optB88-vdW and RPBE are single points on those structures. optB88-vdW is close kin to rev-vdW-DF2, so their agreement shows little, and RPBE has no dispersion, so it binds large fragments too weakly. A star marks what is adsorbed. Each fragment is alone in its cell on a clean face, where a film that grows is crowded and rough. Energies are electronic, with no zero-point energy unless they say so. The slab is Al48Sc16, with its lowest 32 atoms held, in a cell of 1.16 nm² by 25 Å, with a dipole correction. Its k-mesh is 2×2 shifted for structures and 3×3 shifted for energies, which are extrapolated from a Gaussian smearing of 0.2 eV. Each energy had a search for lower electronic states. rev-vdW-DF2's also tested for a magnet, and the other methods have spin only where it found one. Wavenumbers are with the slab held still, so by the reduced mass the stretch of a bond to one of its atoms is too low, by up to about half where that atom is much the lighter. Reactants and products are each at their lowest found, and apart, from runs that aren't among those timed here. For a metal complex that any cycle doses, a whole silane, H2, O2, O3 and N2O, that is only among the forms in which it lands from the gas. Atoms count as bonded within 1.22 times the sum of their covalent radii plus 0.1 Å, and hollows of different stacking aren't told apart.", "search": "The learned potential PET-MAD began 18 scans and 40 guesses with the bonds half made, and refined the lowest, which it also tried at 24 other places. Another learned potential climbed from 32 copies of the lowest tops. DFT tried 3 of the lowest paths, and a lower one may exist. Moves between sites and conformers are taken to be faster than the step. One calculator jumped between all these structures, which is the likely cause of any warning on its trajectory's energy.", "known_errors": ["Against 15 barriers of small molecules on Ru, Rh, Ir and NiAl, derived from measurements (three are those of functionals that match molecular beams, one of them RPBE), the mean absolute error was 0.41 eV (46% of the mean size) in rev-vdW-DF2, 0.50 (55%) in r²SCAN+rVV10, 0.35 (39%) in optB88-vdW and 0.16 (18%) in RPBE. On average rev-vdW-DF2 put the 7 from the gas 0.56 eV (77%) too low, the 5 splittings on the surface 0.29 eV (31%) too low and the 3 recombinations 0.28 eV (22%) too high. In rev-vdW-DF2, 29 differences between them of over 0.2 eV (0.87 on average) were 58% off, and 86% had the right sign. So rev-vdW-DF2 missed our pass mark (0.2 eV and 25%, with differences under 50% off and 85% right in sign). RPBE met it. Trends between faces are barely tested. No measured case had a halogen, a precursor or a large ligand, or was on Mo or a silicide.", "In all 26 whole reactions that were checked against tabulated enthalpies (of metal halides, carbonyls and RuO₄), all four methods put the way from the gaseous precursor to the film too far uphill, by a mean 1.6 to 1.9 eV a molecule (47% to 57% of the mean size). Their spread doesn't show this error, and how it's shared among the steps is unknown.", "A random 162 steps were searched again on PET-MAD alone, about three times as hard and from another seed. In rev-vdW-DF2 its top was over 0.1 eV lower (about 14% of a typical barrier) in 24, and that much higher in 11. Only 10 of the lower ones were converged saddles that lead to the products, and those were at most 0.5 eV lower.", "As a test of the program alone, VASP made r²SCAN+rVV10 single points on the same structures for 1099 steps of smaller fragments without spin. Its barriers differed from our DFT code's by a mean 0.004 eV (0.6% of their mean size), and by at most 0.03."], "outcome": "The top is a saddle that was converged on DFT's forces, with a negative curvature along its mode. DFT relaxations from its two sides gave the structures before and after it. Those could stop at 0.05 eV/Å, so either may be a shelf and no true minimum.", "top_above_the_reactants_eV": {"rev-vdW-DF2": 0.54, "r²SCAN+rVV10": 0.57, "optB88-vdW": 0.59, "RPBE": 0.76, "range": "0.22 eV, 36% of their mean size (0.05 eV without RPBE)"}, "reaction_energy_eV": {"rev-vdW-DF2": 0.86, "r²SCAN+rVV10": 0.9, "optB88-vdW": 0.88, "RPBE": 0.87, "range": "0.04 eV, 5% of their mean size (0.04 eV without RPBE)", "signs": "agree"}, "rates": {"about": "By transition-state theory, at kT/h over the highest in free energy of the top and the two sides, with no tunnelling, diffusion or count of equivalent paths. Where two fragments meet, a constant is per site, and is to be multiplied by both coverages. The adsorbate's atoms vibrate harmonically on a rigid slab, with imaginary modes and those under 50 cm⁻¹ raised to that, which understates the entropy of what is loosely bound.", "°C": [200, 300, 400], "forward": {"rev-vdW-DF2_zero_point_change_to_the_top_eV": -0.01, "rev-vdW-DF2_prefactor_over_the_top_at_300_°C_per_s": "1.2e+12", "log10_rate_constant_per_s": {"rev-vdW-DF2": [4.0, 5.7, 6.8], "r²SCAN+rVV10": [3.5, 5.2, 6.5], "optB88-vdW": [3.7, 5.4, 6.7], "RPBE": [3.9, 5.4, 6.4], "range": [0.5, 0.5, 0.4], "range_without_RPBE": [0.5, 0.5, 0.3]}}, "backward": {"rev-vdW-DF2_zero_point_change_to_the_top_eV": -0.01, "rev-vdW-DF2_prefactor_over_the_top_at_300_°C_per_s": "9.1e+11", "log10_rate_constant_per_s": {"rev-vdW-DF2": [13.0, 13.1, 13.1], "r²SCAN+rVV10": [13.0, 13.1, 13.1], "optB88-vdW": [13.0, 13.1, 13.1], "RPBE": [13.0, 13.0, 12.8], "range": [0.0, 0.1, 0.3], "range_without_RPBE": [0.0, 0.0, 0.0]}}}, "in_rev-vdW-DF2": {"apart": {"ScBr3*": "Sc to 3 Al; Br to 1 Sc (×3)", "AlCl2*": "Al to 2 Al and 1 Sc; Cl to 1 Sc", "AlBrCl2*": "Al to 2 Al and 1 Sc; Br to 1 Al and 1 Sc; Cl to 1 Sc", "ScBr2*": "Sc to 3 Al and 2 Sc; Br to 1 Sc (×2)"}, "along_the_path": {"before": {"eV_against_the_top_on_the_structures_mesh": -0.54, "parting_Sc1–Br2_Å": 2.72, "forming_Br2–Al5_Å": 4.37, "bonded": "Sc to 3 Al; Br to 1 Sc (×3); Al to 3 Al and 1 Sc; Cl to 1 Sc"}, "top": {"eV_against_the_top_on_the_structures_mesh": 0.0, "parting_Sc1–Br2_Å": 3.21, "forming_Br2–Al5_Å": 2.57, "bonded": "Sc to 3 Al; Br to 1 Sc (×3); Al to 2 Al and 1 Sc; Cl to 1 Sc"}, "after": {"eV_against_the_top_on_the_structures_mesh": -0.3, "parting_Sc1–Br2_Å": 4.78, "forming_Br2–Al5_Å": 2.44, "bonded": "Sc to 3 Al; Br to 1 Sc (×3); Al to 2 Al and 1 Sc"}}, "at_the_top": {"bonds_to_the_slab_Å": {"Sc1–Al(s)": [2.87, 2.88, 2.97], "Br2–Sc(s)": [2.79], "Br3–Sc(s)": [2.82], "Br4–Sc(s)": [2.77], "Al5–Al(s)": [2.68, 2.73], "Al5–Sc(s)": [3.18], "Cl7–Sc(s)": [3.02]}, "own_bonds_Å": {"Sc1–Br2": 3.21, "Sc1–Br3": 2.62, "Sc1–Br4": 2.74, "Sc1–Al5": 3.19, "Br2–Al5": 2.57, "Sc1–Cl6": 2.61, "Al5–Cl6": 2.27, "Al5–Cl7": 2.26}, "bader_charge_e": -0.9, "bader_charges_e": {"Sc1": 1.52, "Br2": -0.76, "Br3": -0.68, "Br4": -0.67, "Al5": 1.29, "Cl6": -0.79, "Cl7": -0.81}, "work_function_eV": {"clean": 4.43, "with_it": 4.73}, "d_band_centre_of_the_bonded_atoms_when_clean_eV": 1.95, "largest_move_of_a_slab_atom_Å": 0.3, "wavenumbers_cm-1": "30i 35 39 41 46 59 73 83 92 97 98 107 132 161 164 174 209 230 240 360 378", "structure_Å": "Sc1 0.00 0.00 2.15; Br2 0.16 -3.13 2.81; Br3 2.33 1.02 2.77; Br4 -1.47 2.30 2.33; Al5 -2.16 -2.34 2.02; Cl6 -1.99 -0.77 3.65; Cl7 -4.15 -3.21 2.64; Al(s) 0.16 1.50 -0.31; Al(s) 1.56 -0.99 -0.17; Al(s) -1.39 -0.93 -0.18; Sc(s) 0.08 -3.41 0.04; Sc(s) 2.96 1.50 0.07; Sc(s) -2.72 1.61 -0.04; Al(s) -2.72 -3.58 -0.28; Sc(s) -5.58 -3.41 -0.01"}}, "notes": ["In rev-vdW-DF2, r²SCAN+rVV10, optB88-vdW, RPBE the top lies below the reactants or the products, so the barrier is only the rise to the higher of those."], "run_times": ["a search for a fragment's poses with the learned potential PET-MAD (68 atoms): 714 s on 16 vCPUs (AMD EPYC).", "a search for a step's saddles with the learned potential PET-MAD (71 atoms): 1,836 s on 16 vCPUs (AMD EPYC).", "rev-vdW-DF2 search for a saddle and its ends in our DFT code, with the learned potential PET-MAD choosing the steps, 2 runs (71 atoms): 351 to 462 s each on 16 vCPUs (AMD EPYC).", "rev-vdW-DF2 relaxation of a slab in our DFT code (64 atoms): 17 s on 16 vCPUs (AMD EPYC).", "rev-vdW-DF2 single point on a slab in our DFT code, with a search for lower electronic states, 3 runs (64 to 71 atoms): 14 to 223 s each on 16 vCPUs (AMD EPYC).", "r²SCAN+rVV10 single point on a slab in our DFT code, with a search for lower electronic states, 2 runs (64 to 71 atoms): 59 to 94 s each on 16 vCPUs (AMD EPYC).", "optB88-vdW single point on a slab in our DFT code, with a search for lower electronic states, 2 runs (64 to 71 atoms): 23 to 36 s each on 16 vCPUs (AMD EPYC).", "RPBE single point on a slab in our DFT code, with a search for lower electronic states, 2 runs (64 to 71 atoms): 12 to 28 s each on 16 vCPUs (AMD EPYC).", "searches for saddles and their ends with a learned potential, and not DFT (71 atoms): 16 s on one shared H100.", "rev-vdW-DF2 force constants of an adsorbate by finite differences in our DFT code, 2 runs (71 atoms): 221 to 281 s each on 16 vCPUs (AMD EPYC)."]}